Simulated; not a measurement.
{"series": "Exchange of hydroxide, oxide or water for C₂H₄O₂, to give M(IV) with 1 × acetate, at a net charge of −2", "what_changes": "the element M", "about": "These values are gathered from the members' own records, and the series may have further members that aren't given here. A pair of members is compared in the methods that have both. The methods disagree on it if two put it in opposite orders, each by more than any stated margin, and it's otherwise too close to tell if one is within that margin. Signs are counted likewise. A percentage is null where the mean size is within the margin. Agreement between methods doesn't show that they're right.", "quantities": [{"quantity": "log₁₀ K of exchange, with 12 outer waters", "methods_and_checks": ["Single points in def2-TZVPD and SMD water, with any CCSD(T) in a local approximation (DLPNO) and near its basis limit, on B3LYP-D4's structures and vibrations of the lowest forms that a learned potential proposed, at 25 °C. Any CCSD(T) has ωB97M-V's outer waters. All methods share their arrangements, which scatter by about 6 kJ/mol a solute, so small differences between members may be chance. We found too few measured constants of this sort to check it. As a rough guide, this is the check of our binding constants. Against 553 binding constants that were measured, or follow from measured constants, ωB97M-V's values with 12 outer waters were 2.5 powers of ten off on average (50% of their mean size), with a mean error of +1.8.", {"for": ["Ti"], "about": "The local approximation can err more for a metal's oxo ions than for other species. On seven such reactions it was within 0.04 eV of canonical CCSD(T) for four, and off by 1.0, 2.2 and 2.3 powers of ten for the rest, the last being for HMnO₄'s pKa with no outer waters, which it puts at −2.0 against the canonical −4.3 (about 50% off)."}], "members": [{"member": "Si", "note": "[SiO₂(OH)₂]²⁻ + C₂H₄O₂ ⇌ [SiO₂(C₂H₃O₂)(OH)]²⁻ + H₂O.", "ωB97M-V": 0.1, "PBE0-D3(BJ)": -1.0, "r²SCAN-D4": -1.3, "CCSD(T)": -0.2}, {"member": "Ti", "note": "[TiO(OH)₄]²⁻ + C₂H₄O₂ ⇌ [TiO(C₂H₃O₂)(OH)₃(H₂O)]²⁻.", "ωB97M-V": 4.8, "PBE0-D3(BJ)": 4.5, "r²SCAN-D4": 5.2, "CCSD(T)": 5.3}, {"member": "Ge", "note": "[Ge(OH)₆]²⁻ + C₂H₄O₂ ⇌ [Ge(C₂H₃O₂)(OH)₅]²⁻ + H₂O.", "ωB97M-V": 5.3, "PBE0-D3(BJ)": 4.8, "r²SCAN-D4": 3.9, "CCSD(T)": 6.1}, {"member": "Sn", "note": "[Sn(OH)₆]²⁻ + C₂H₄O₂ ⇌ [Sn(C₂H₃O₂)(OH)₅]²⁻ + H₂O.", "ωB97M-V": 5.2, "PBE0-D3(BJ)": 5.1, "r²SCAN-D4": 4.0, "CCSD(T)": 5.4}, {"member": "Hf", "note": "[Hf(OH)₆]²⁻ + C₂H₄O₂ ⇌ [Hf(C₂H₃O₂)(OH)₅]²⁻ + H₂O. Its record lists a doubt.", "ωB97M-V": 7.0, "PBE0-D3(BJ)": 5.1, "r²SCAN-D4": 6.3, "CCSD(T)": 6.9}], "agreement": {"margin": 0.5, "all methods": {"on_each_member's_sign": {"agree": 4, "disagree": 0, "too_close_to_tell": 1}, "on_each_pair's_order": {"agree": 5, "disagree": 2, "too_close_to_tell": 3}}, "PBE0-D3(BJ) against ωB97M-V": {"on_each_member's_sign": {"agree": 4, "disagree": 0, "too_close_to_tell": 1}, "on_each_pair's_order": {"agree": 5, "disagree": 0, "too_close_to_tell": 5}, "mean_difference": -0.78, "mean_absolute_difference_as_percent_of_the_mean_size": 17.4, "mean_absolute_difference_in_changes_between_members_as_percent_of_their_mean_size": 30.8}, "r²SCAN-D4 against ωB97M-V": {"on_each_member's_sign": {"agree": 4, "disagree": 0, "too_close_to_tell": 1}, "on_each_pair's_order": {"agree": 7, "disagree": 0, "too_close_to_tell": 3}, "mean_difference": -0.86, "mean_absolute_difference_as_percent_of_the_mean_size": 22.8, "mean_absolute_difference_in_changes_between_members_as_percent_of_their_mean_size": 30.1}, "CCSD(T) against ωB97M-V": {"on_each_member's_sign": {"agree": 4, "disagree": 0, "too_close_to_tell": 1}, "on_each_pair's_order": {"agree": 7, "disagree": 0, "too_close_to_tell": 3}, "mean_difference": 0.22, "mean_absolute_difference_as_percent_of_the_mean_size": 8.5, "mean_absolute_difference_in_changes_between_members_as_percent_of_their_mean_size": 19.6}}}, {"quantity": "log₁₀ K of exchange, with no outer waters", "methods_and_checks": ["Single points in def2-TZVPD and SMD water, with any CCSD(T) in a local approximation (DLPNO) and near its basis limit, on B3LYP-D4's structures and vibrations of the lowest forms that a learned potential proposed, at 25 °C. Each species' form was chosen by ωB97M-V, allowing for outer waters, and so needn't be its lowest without them, or in another method. We found too few measured constants of this sort to check it. As a rough guide, this is the check of our binding constants. Against 553 binding constants that were measured, or follow from measured constants, ωB97M-V's values with no outer waters were 9.3 powers of ten off on average (185% of their mean size), with a mean error of +9.3.", {"for": ["Ti"], "about": "The local approximation can err more for a metal's oxo ions than for other species. On seven such reactions it was within 0.04 eV of canonical CCSD(T) for four, and off by 1.0, 2.2 and 2.3 powers of ten for the rest, the last being for HMnO₄'s pKa with no outer waters, which it puts at −2.0 against the canonical −4.3 (about 50% off)."}], "members": [{"member": "Si", "note": "[SiO₂(OH)₂]²⁻ + C₂H₄O₂ ⇌ [SiO₂(C₂H₃O₂)(OH)]²⁻ + H₂O.", "ωB97M-V": 0.1, "PBE0-D3(BJ)": 0.2, "r²SCAN-D4": 0.2, "LC-ωPBE-D3(BJ)": 0.2, "CCSD(T)": -0.2}, {"member": "Ti", "note": "[TiO(OH)₄]²⁻ + C₂H₄O₂ ⇌ [TiO(C₂H₃O₂)(OH)₃(H₂O)]²⁻.", "ωB97M-V": 4.8, "PBE0-D3(BJ)": 5.1, "r²SCAN-D4": 6.2, "LC-ωPBE-D3(BJ)": 4.7, "CCSD(T)": 5.3}, {"member": "Ge", "note": "[Ge(OH)₆]²⁻ + C₂H₄O₂ ⇌ [Ge(C₂H₃O₂)(OH)₅]²⁻ + H₂O.", "ωB97M-V": 6.9, "PBE0-D3(BJ)": 7.0, "r²SCAN-D4": 7.1, "LC-ωPBE-D3(BJ)": 6.9, "CCSD(T)": 7.6}, {"member": "Sn", "note": "[Sn(OH)₆]²⁻ + C₂H₄O₂ ⇌ [Sn(C₂H₃O₂)(OH)₅]²⁻ + H₂O.", "ωB97M-V": 5.5, "PBE0-D3(BJ)": 5.8, "r²SCAN-D4": 5.8, "LC-ωPBE-D3(BJ)": 5.5, "CCSD(T)": 5.7}, {"member": "Hf", "note": "[Hf(OH)₆]²⁻ + C₂H₄O₂ ⇌ [Hf(C₂H₃O₂)(OH)₅]²⁻ + H₂O. Its record lists a doubt.", "ωB97M-V": 5.9, "PBE0-D3(BJ)": 5.4, "r²SCAN-D4": 6.4, "LC-ωPBE-D3(BJ)": 5.4, "CCSD(T)": 5.9}], "agreement": {"margin": 0.5, "all methods": {"on_each_member's_sign": {"agree": 4, "disagree": 0, "too_close_to_tell": 1}, "on_each_pair's_order": {"agree": 7, "disagree": 0, "too_close_to_tell": 3}}, "PBE0-D3(BJ) against ωB97M-V": {"on_each_member's_sign": {"agree": 4, "disagree": 0, "too_close_to_tell": 1}, "on_each_pair's_order": {"agree": 8, "disagree": 0, "too_close_to_tell": 2}, "mean_difference": 0.06, "mean_absolute_difference_as_percent_of_the_mean_size": 5.6, "mean_absolute_difference_in_changes_between_members_as_percent_of_their_mean_size": 12.2}, "r²SCAN-D4 against ωB97M-V": {"on_each_member's_sign": {"agree": 4, "disagree": 0, "too_close_to_tell": 1}, "on_each_pair's_order": {"agree": 7, "disagree": 0, "too_close_to_tell": 3}, "mean_difference": 0.5, "mean_absolute_difference_as_percent_of_the_mean_size": 10.8, "mean_absolute_difference_in_changes_between_members_as_percent_of_their_mean_size": 19.7}, "LC-ωPBE-D3(BJ) against ωB97M-V": {"on_each_member's_sign": {"agree": 4, "disagree": 0, "too_close_to_tell": 1}, "on_each_pair's_order": {"agree": 9, "disagree": 0, "too_close_to_tell": 1}, "mean_difference": -0.1, "mean_absolute_difference_as_percent_of_the_mean_size": 3.0, "mean_absolute_difference_in_changes_between_members_as_percent_of_their_mean_size": 8.8}, "CCSD(T) against ωB97M-V": {"on_each_member's_sign": {"agree": 4, "disagree": 0, "too_close_to_tell": 1}, "on_each_pair's_order": {"agree": 8, "disagree": 0, "too_close_to_tell": 2}, "mean_difference": 0.22, "mean_absolute_difference_as_percent_of_the_mean_size": 7.3, "mean_absolute_difference_in_changes_between_members_as_percent_of_their_mean_size": 17.0}}}, {"quantity": "the product's shortest bond from the centre to that ligand, in Å", "methods_and_checks": ["B3LYP-D4 in C-PCM water, with no outer waters. Each species' form was chosen by ωB97M-V, allowing for outer waters, and so needn't be its lowest without them, or in another method."], "members": [{"member": "Si", "note": "In [SiO₂(C₂H₃O₂)(OH)]²⁻.", "B3LYP-D4": 1.784}, {"member": "Ti", "note": "In [TiO(C₂H₃O₂)(OH)₃(H₂O)]²⁻.", "B3LYP-D4": 2.489}, {"member": "Ge", "note": "In [Ge(C₂H₃O₂)(OH)₅]²⁻.", "B3LYP-D4": 2.187}, {"member": "Sn", "note": "In [Sn(C₂H₃O₂)(OH)₅]²⁻.", "B3LYP-D4": 2.221}, {"member": "Hf", "note": "In [Hf(C₂H₃O₂)(OH)₅]²⁻.", "B3LYP-D4": 2.414}]}]}